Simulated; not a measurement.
{"formula": "Sr2InNbO6", "space_group": "P2_1/c", "property": "relaxed structure and ground state", "method": {"name": "revPBE+D3", "program": "dft", "in_general": "The crystal is relaxed with density functional theory in a plane-wave PAW code, using revPBE+D3, with spin. That is revPBE, a GGA functional, with the D3(BJ) correction for dispersion forces. DFT starts from a learned potential's guess (PET-MAD or PET-OMat) where that lies near the starting structure, and from the starting structure too where the guess goes far. A few collinear magnetic orders are tried wherever a moment survives, and the relaxation keeps the starting symmetry unless such an order lowers it. All this is at 0 K, for perfectly ordered crystals, without zero-point energy, spin–orbit coupling or a Hubbard U."}, "values": {"volume_Å3_per_atom": 13.53, "density_g_per_cm3": 5.88, "formation_energy_eV_per_atom": -2.608, "band_gap_eV": 3.64, "least_direct_gap_eV": 3.8, "magnetic_order": "none"}, "structure": {"cell": {"a": 5.742, "b": 5.791, "c": 9.967, "beta": 125.26}, "sites": [["Sr", "4e", 0.2428, 0.0332, 0.7495], ["In", "2a", 0, 0, 0], ["Nb", "2d", 0.5, 0, 0.5], ["O", "4e", 0.1863, 0.2027, 0.4625], ["O", "4e", 0.2589, 0.7235, 0.4596], ["O", "4e", 0.3354, 0.0182, 0.261]], "relaxed_in": "revPBE+D3", "starting_structure": "a measured one from the Crystallography Open Database", "before_relaxation": {"space_group": "P2_1/c", "cell": {"a": 5.735, "b": 5.742, "c": 9.933, "beta": 125.26}, "sites": [["Sr", "4e", 0.2468, 0.0214, 0.7514], ["In", "2a", 0, 0, 0], ["Nb", "2d", 0.5, 0, 0.5], ["O", "4e", 0.1906, 0.2121, 0.4663], ["O", "4e", 0.2542, 0.7243, 0.4663], ["O", "4e", 0.328, 0.0134, 0.2606]]}}, "measured": ["Measured at an unlisted temperature: a = 5.735 Å, b = 5.742 Å, c = 9.933 Å and β = 125.26° (Journal of Solid State Chemistry 179, 551, 2006; COD 1528928). The relaxed volume is 1.3% larger. In the measured cell, the relaxed fractional coordinates put every atom within 0.09 Å of its measured place."], "notes_on_the_results": {"notes": ["Relaxed Sr₂InNbO₆: space group P2_1/c, 20 atoms in the primitive cell, 13.53 Å³ per atom, 5.88 g/cm³", "Neighbours: Sr has 10 O (8 at 2.50 to 2.87 and 2 at 3.23 to 3.27 Å) [2 more O at 3.43 to 3.45 Å]. In has 6 O (4 at 2.17 and 2 at 2.18 Å) [InO₆ octahedron]. Nb has 6 O (2 at 1.99 and 4 at 2.00 Å) [NbO₆ octahedron]. O1 has 1 Nb at 2.00 Å, 1 In at 2.17 Å (Nb–O–In 156°) and 3 Sr (1 at 2.53, 1 at 2.78 and 1 at 2.86 Å). O2 has 1 Nb at 2.00 Å, 1 In at 2.18 Å (Nb–O–In 155°) and 3 Sr (1 at 2.53, 1 at 2.77 and 1 at 2.87 Å). O3 has 1 Nb at 1.99 Å, 1 In at 2.17 Å (Nb–O–In 156°) and 4 Sr (2 at 2.50 to 2.64 and 2 at 3.23 to 3.27 Å). The shortest Sr–In distance is 3.38 Å and Sr–Nb 3.39 Å.", "Formation energy: −2.608 eV per atom, from fcc Sr (space group Fm-3m), fcc In (space group Fm-3m, not its usual form), bcc Nb (space group Im-3m) and O₂ molecules.", "Magnetism: no moments survive from a start with parallel spins.", "Band gap (revPBE+D3): 3.64 eV, indirect, from a point near k = (0.3, 0.28, −0.36) to Γ. The least direct gap is 3.80 eV, at the zone-boundary point k = (0.5, 0.5, −0.5). Here k is in the reciprocal axes of the conventional cell."]}, "run_times": {"this_calculation": ["revPBE+D3 single point, 2 runs (20 atoms): 12 s (36 k-points, spin-polarised) and 15 s (150 k-points) on 4 vCPUs (AMD EPYC).", "revPBE+D3 relaxation (20 atoms, 36 k-points, 5 steps): 11 s on 4 vCPUs (AMD EPYC).", "revPBE+D3 single point with band energies (20 atoms, 36 k-points, bands at 97 k-points): 7 s on 16 vCPUs (AMD EPYC).", "revPBE+D3 single point with band energies (20 atoms, 36 k-points, bands at 35 k-points): 12 s on 4 vCPUs (AMD EPYC).", "s-dftd3, D3 dispersion energies at several volumes (20 atoms): 1 s on 4 vCPUs (AMD EPYC).", "Together these used 5.3 vCPU-minutes."]}}